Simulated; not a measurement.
{"formula": "LaAsSe3", "space_group": "Pnma", "property": "effective masses", "method": {"name": "r²SCAN without spin–orbit coupling or phonons, as the bare bands' conductivity masses, averaged over each edge's carriers at 300 K", "program": "The DFT code and BoltzTraP2 26.3.1", "known_error": "In our tests against HSE06 with spin–orbit coupling, r²SCAN's mean masses were 8% off for the electrons of 12 semiconductors and 13% off for the holes of nine, which were mostly too light."}, "notes": ["A carrier's mass is the harmonic mean over directions.", "The distance to the next band is the least at one k-point, among the states within 0.1 eV of the edge.", "Coordinates of k are in the reciprocal axes of the conventional cell."], "caution": "The crystal's structure or ground state is in some doubt; see the notes after the results.", "values": {"electron_mass_mₑ": 0.44, "electron_masses_by_direction_mₑ": {"along b": 0.18, "along c": 1.2, "along a": 2.1}, "electron_density_of_states_mass_mₑ": 0.99, "effective_density_of_conduction_states_at_300_K_per_cm3": 2.5e+19, "conduction_bottom_at": "near k = (0.23, 0, 0)", "distance_to_the_next_conduction_band_eV": 0.0, "hole_mass_mₑ": 0.4, "hole_masses_by_direction_mₑ": {"along c": 0.35, "along b": 0.4, "along a": 0.47}, "hole_density_of_states_mass_mₑ": 0.6, "effective_density_of_valence_states_at_300_K_per_cm3": 1.2e+19, "valence_top_at": "near k = (0, 0.29, 0)", "distance_to_the_next_valence_band_eV": 0.36}, "structure": {"cell": {"a": 8.35, "b": 4.171, "c": 14.106}, "sites": [["La", "4c", 0.0956, 0.25, 0.165], ["As", "4c", 0.3455, 0.25, 0.9348], ["Se", "4c", 0.1869, 0.25, 0.7853], ["Se", "4c", 0.3453, 0.25, 0.5043], ["Se", "4c", 0.48, 0.25, 0.1258]], "relaxed_in": "r²SCAN", "starting_structure": "a calculated one from the Alexandria database"}, "ground_state": {"method": "r²SCAN", "program": "dft", "energy_above_hull_meV_per_atom": 78, "magnetic_order": "none"}, "notes_on_the_results": {"notes": ["The remaining notes are on the crystal's structure and ground state.", "In r²SCAN, a gap as narrow as this crystal's is often half the real one, or less."]}, "run_times": {"this_property": ["r²SCAN single point with band energies, 6 runs (20 atoms, 48 k-points): from 14 s (bands at 32 k-points) to 67 s (bands at 320 k-points) on 16 vCPUs (AMD EPYC), summing to 4.5 min.", "r²SCAN single point with band energies (20 atoms, 48 k-points, bands at 1 k-point): 22 s on 4 vCPUs (AMD EPYC).", "BoltzTraP2, band interpolation and Boltzmann transport (20 atoms, 8 bands, 679 irreducible k-points): 11 s on 4 vCPUs (AMD EPYC).", "Together these used 75 vCPU-minutes."]}}